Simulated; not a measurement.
{"formula": "Lu(SeO3)F", "space_group": "P2_1/m", "property": "point defect", "of": {"defect": "interstitial O"}, "method": {"name": "HSE06 supercell at one k-point, with the atoms held where r²SCAN left them after a search in PBEsol, and corrected for its size", "program": "VASP 6.6.1, with our DFT code for the band gap and the permittivities, and pydefect 0.10.1 for the correction", "known_error": "This sort of defect wasn't checked systematically, but donors' levels deeper than 0.1 eV were 0.3 eV from measured ones on average, and anion vacancies' 0.5 eV; it binds localised holes less deeply than our study in r²SCAN, by up to 2 eV in the widest gaps."}, "notes": ["Charges from +2 to −2 were calculated, in a supercell of 48 atoms whose images lie 9.5 Å apart. There, at one mean-value k-point, away from Γ, VASP relaxed 23 defect structures with PBEsol, and then, with r²SCAN, the best at each charge that the defect held. A relaxation stops, often at its first step in the second functional, once it is predicted to gain under 4 meV more in the first or 8 meV in the second, and that gain is counted. One that runs out of steps may have up to 50 meV left. The size correction (after Kumagai and Oba) uses a static permittivity of 4.9 to 10.1 by axis.", "VASP then ran HSE06 on six of the defect's structures and on the perfect cell, with the atoms held. Those are the states that were stable in r²SCAN or might become so, and the hybrid hasn't tested any other charge. The valence-band top is the perfect cell's highest level, moved by r²SCAN's step from its k-point to the true top, and the gap of 5.4 eV is HSE06's by our DFT code.", "Only its likeliest places were calculated, so a lower one may have been missed. Only the nearest neighbours are listed, so longer bonds may be left out.", "The remaining notes are on the crystal's structure and ground state.", "The gap in r²SCAN is typically 20 to 30% too narrow, by our tests."], "caution": "Some of these results are doubtful; see the notes after them.", "structure": {"cell": {"a": 4.304, "b": 6.89, "c": 6.485, "beta": 95.08}, "sites": [["Lu", "2e", 0.0382, 0.25, 0.129], ["Se", "2e", 0.8181, 0.25, 0.6472], ["O", "2e", 0.0809, 0.25, 0.4732], ["O", "4f", 0.0499, 0.5725, 0.1796], ["F", "2e", 0.5372, 0.25, 0.1368]], "relaxed_in": "r²SCAN", "starting_structure": "a calculated one from the Materials Project"}, "values": {"host_band_gap_eV": 5.41, "stable_charges": [0, -2], "transition_levels": [{"charges": "0/-2", "above_valence_band_eV": 3.35, "below_conduction_band_eV": 2.07}]}, "ground_state": {"method": "r²SCAN", "program": "our DFT code", "energy_above_hull_meV_per_atom": 2, "magnetic_order": "none"}, "notes_on_the_results": {"notes": ["As the Fermi level rises through the gap, the defect's charge goes from 0 to −2. (0/−2) lies 3.35 eV above the valence-band top and 2.07 eV below the conduction-band bottom. It takes more than one electron at once (negative U), and there the charge −1 lies 0.45 eV higher. No positive state was found to be stable in the gap (though the crossing (+2/0) lies only 0.02 eV inside the valence band).", "Counting from the valence-band top, the study from r²SCAN's energies, in the same gap, has (0/−1) unsettled at 2.99 eV; (−1/−2) at 3.23 eV. That study's energy at a charge of −1 isn't plain r²SCAN's, whose self-interaction tends to spread a carrier. The trapped hole's energy is taken from its orbital, as calculated in the same structure without that carrier.", "At a charge of −2, it has 1 Se at 1.75 Å and 1 Lu at 2.41 Å, and one O atom has moved 0.9 Å away from it. At a charge of 0, it has 1 Se at 1.61 Å, and one O atom has moved 0.9 Å away from it.", "At a charge of +2, HSE06 leaves a force of 0.9 eV/Å, net of any in the perfect cell, on an atom of a localised state that misses being stable by 0.04 eV, so that state might gain up to some tenths of an eV by relaxing. With self-interaction taken out, the study in r²SCAN traps a hole 3.23 eV from the valence-band top, at a charge of −1. Methods can differ by half an eV or more on such a carrier, even on one structure.", "HSE06 often makes so wide a gap too narrow, by a few tenths of an eV or, in the widest, by over 2 eV, so levels may lie further from one edge or both than is given, and one just inside the true gap may be missed.", "Another form of this crystal is 1 meV per atom lower, so this one may be unstable to a distortion that this supercell can't hold."]}, "run_times": {"this_property": ["Our DFT code, r²SCAN single point (12 atoms, 48 k-points): 7 s on 4 vCPUs (AMD EPYC).", "Our DFT code, HSE06 single point with band energies (12 atoms, 36 k-points, bands at 2 k-points): 46 s on 16 vCPUs (Intel Xeon).", "Our DFT code, r²SCAN single point with band energies (12 atoms, 112 k-points, bands at 4 k-points): 7 s on 4 vCPUs (AMD EPYC).", "Our DFT code, r²SCAN DFPT Γ-point phonons, permittivity and Born charges with their ground state (12 atoms, 48 k-points, further k-points of its own for the field's response): 30 s on 16 vCPUs (AMD EPYC).", "pydefect, finite-size charge corrections, 29 runs: 2 to 4 s each on 4 vCPUs, summing to 70 s.", "Its runs, timed or not, include those on the perfect crystal, and the semilocal search for the defect's structures."]}}